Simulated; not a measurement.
{"formula": "Mg2Zr5O12", "space_group": "P-1", "property": "large polarons", "method": {"name": "r²SCAN, by Fröhlich's model and Feynman's solution of it, from the band masses, the Born charges and the vibrations at Γ", "program": "dft", "known_error": "In our tests on six simple semiconductors and halides, the electrons' coupling lay within 20% of the value that follows from measurements in five (listed by Devreese, arXiv:cond-mat/0004497) and was half of it in CuCl (whose measured phonon we took from memory), and holes, edges of d or f bands and compounds of Pb, Bi or Po weren't tested."}, "notes": ["Masses are in electron masses, at the polar phonons' energy from each band edge, and α is the Fröhlich coupling. The model leaves out short-range forces, which can trap a carrier whatever its α.", "Here k is in the reciprocal vectors of the cell that is given.", "The remaining notes are on the crystal's structure and ground state.", "The gap in r²SCAN is typically 20 to 30% too narrow, by our tests."], "values": {"electron_frohlich_coupling": null, "electron_polaron_binding_meV": null, "electron_polaron_mass_m_e": null, "hole_frohlich_coupling": null, "hole_polaron_binding_meV": null, "hole_polaron_mass_m_e": null, "mean_longitudinal_polar_phonon_meV": 74}, "structure": {"cell": {"a": 6.071, "b": 6.171, "c": 12.417, "alpha": 99.52, "beta": 99.45, "gamma": 98.89}, "sites": [["Mg", "2i", 0.0965, 0.1372, 0.4097], ["Mg", "2i", 0.3614, 0.6789, 0.9538], ["Zr", "2i", 0.1135, 0.1457, 0.9116], ["Zr", "2i", 0.1784, 0.3908, 0.6808], ["Zr", "2i", 0.2011, 0.3858, 0.1798], ["Zr", "2i", 0.3646, 0.6998, 0.4491], ["Zr", "2i", 0.4868, 0.9929, 0.7523], ["O", "2i", 0.0529, 0.413, 0.8356], ["O", "2i", 0.0727, 0.8129, 0.4594], ["O", "2i", 0.0786, 0.8197, 0.9565], ["O", "2i", 0.0868, 0.4187, 0.3397], ["O", "2i", 0.1635, 0.064, 0.7106], ["O", "2i", 0.189, 0.0531, 0.1909], ["O", "2i", 0.3136, 0.421, 0.039], ["O", "2i", 0.3278, 0.4511, 0.5473], ["O", "2i", 0.4101, 0.674, 0.7813], ["O", "2i", 0.4265, 0.6816, 0.2847], ["O", "2i", 0.4347, 0.0829, 0.4101], ["O", "2i", 0.441, 0.1098, 0.9092]], "relaxed_in": "r²SCAN", "starting_structure": "a calculated one from the Materials Project"}, "ground_state": {"method": "r²SCAN", "program": "dft", "energy_above_hull_meV_per_atom": 44, "magnetic_order": "none"}, "notes_on_the_results": {"notes": ["ε∞ is 4.37 and ε₀ is 24.2, and 1/ε∞ − 1/ε₀, as a mean over directions, is 0.188. The longitudinal polar modes that screen most lie between 38 and 93 meV.", "Electrons, at Γ: the conductivity mass is 4.0, and α uses ⟨√m⟩² = 5.3. Summed over the polar modes, α is 5.97, and with a mean phonon of 74 meV the length √(ħ/2mω) is 3.1 Å. The polaron is bound by 494 meV, and its mass is 40. By direction and band, the masses run from about 3.1 to 15 or more, so one mass stands for them only roughly. The polaron's binding and mass are unsure, since so strongly coupled a carrier may well trap itself and hop, which a large polaron's model doesn't describe. None of these numbers for the electrons counts as a value, since in r²SCAN another valley at a point near k = (−0.45, 0.02, 0.4), or a flat stretch of the band, lies within 0.05 eV of their edge, and the model leaves that out.", "Holes, at a point near k = (−0.28, 0.41, 0.18): the conductivity mass is 3.2, and α uses ⟨√m⟩² = 5.0. Summed over the polar modes, α is 5.75, and with a mean phonon of 74 meV the length √(ħ/2mω) is 3.2 Å. The polaron is bound by 476 meV, and its mass is 120. With the band's anisotropy, the coupling is taken to add to the polaron's mass as α = 8.23 would in a round band. By direction and band, the masses run from about 1.4 to 14 or more, so one mass stands for them only roughly. The polaron's binding and mass are unsure, since so strongly coupled a carrier may well trap itself and hop, which a large polaron's model doesn't describe. None of these numbers for the holes counts as a value, since in r²SCAN another valley at Γ, or a flat stretch of the band, lies within 0.05 eV of their edge, and the model leaves that out."]}, "run_times": {"this_property": ["r²SCAN DFPT Γ-point phonons, permittivity and Born charges with their ground state (38 atoms, 24 k-points, further k-points of its own for the field's response): 2.6 min on 16 vCPUs (AMD EPYC).", "r²SCAN single point with band energies, 8 runs (38 atoms, 24 k-points): from 7 s (bands at 8 k-points) to 73 s (bands at 393 k-points) on 16 vCPUs (AMD EPYC), summing to 3.2 min.", "Together these used 94 vCPU-minutes."]}}